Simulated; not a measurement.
{"material": "amorphous Sb₅₅Sn₇Se₃₈", "family": "selector and phase-change alloys", "design": {"base": "Sb", "second": "Se", "second_percent": 38, "third": "Sn", "third_percent": 7, "fourth": null, "fourth_percent": 0}, "nominal_atomic_percent": {"Sb": 55.0, "Se": 38.0, "Sn": 7.0}, "method": "One cell of this glass, which learned potentials quenched from the melt and DFT then relaxed. One cell's values scatter about the glass's. The melts were cooled under a load, which was chosen to bring six trial glasses near their measured densities. So fast a quench leaves more disorder than a real glass has, and the composition may really crystallise or unmix. The cells were relaxed in r²SCAN+rVV10 at one k-point, without spin, first by VASP and then more tightly by our DFT code, which moved this cell's atoms by up to 0.28 Å. The density, the neighbours, the spectrum and HSE06's levels are our DFT code's, of the cells as it left them. The moduli, the formation energy and any dielectric constant are VASP's, of the cells as VASP had left them. A cell counts as relaxed if no force is over 0.15 eV/Å. A learned potential proposes how the ions follow a strain or a field, and directions in which it slides are pinned. That can leave one cell's modulus a fifth too high. The moduli are Voigt's averages, an upper bound. Neighbours are counted within 0.4 Å of the sum of their covalent radii but not across four-membered rings, and their means are over the atoms. The mean bond length averages each kind of bond's median. The formation energy is from the elements' crystals and molecules, whose runs had their own cutoff and k-meshes, with no correction. The electrons' responses are plain r²SCAN's. The spectrum is our DFT code's, of independent electrons on a 2×2×2 mesh, with the empty bands raised by HSE06's shift. Tauc's line is fitted where α is 100,000 to 400,000 per cm. The index is at 1550 nm, from that spectrum alone. The index leaves out the defects' absorption, below the Tauc gap or under 0.25 eV in r²SCAN. A nearly gapless cell's index can be a fifth from the others'. In plain r²SCAN this cell's gap is 0.25 eV at Γ, but 0.04 eV on the spectrum's mesh, so a gap at Γ overstates its band gap.", "check_against_measurements": {"summary": "Against measurements on chalcogenide films and glasses, this method's mean error, and its root-mean-square error in a change, were: density 3% low and 4% (32 cases, and 1 with no value); Young's modulus 14% low and 20% (32 cases); index 7% high and 11% (18 cases); dielectric constant κ 4% high and 24% (8 cases, and 2 with no value); Tauc gap 22% low and 29% (27 cases). Over amorphous materials of all sorts, they were 1% high and 2% for 50 bond lengths, and 1% high and 13% for 53 coordination numbers. Between like materials the Tauc gap did no better than predicting no change. There were too few cases to judge dielectric constant κ. No formation energy or thermal conductivity was compared. The check didn't have our DFT code's relaxation, spectra and levels, so the errors with those are untested.", "properties": {"density": {"bar": "met", "least_change_taken_as_resolved": "10%"}, "Young's modulus": {"bar": "missed, with an error in a change of 20%, against a bar of 13% and 44% for predicting no change", "least_change_taken_as_resolved": "22%"}, "refractive index": {"bar": "missed, with an error in a change of 11%, against a bar of 3.5% and 22% for predicting no change", "least_change_taken_as_resolved": "13%"}, "mean bond length": {"bar": "missed, with an error in a change of 2.7% among films, against a bar of 2% and 22% for predicting no change", "least_change_taken_as_resolved": "4%"}, "mean coordination number": {"bar": "missed, with an error in a change of 13% (15% among films), against a bar of 10% and 69% for predicting no change", "least_change_taken_as_resolved": "17%"}}, "failed": {"Tauc gap, between like materials": "an error in a change of 29%, against a bar of 9% and 24% for predicting no change"}}, "atoms_in_the_cell": {"Sb": 56, "Se": 39, "Sn": 7}, "density_g_per_cm3": 5.73, "mean_coordination": 2.824, "mean_bond_length_angstrom": 2.77, "formation_energy_ev_per_atom": -0.073, "refractive_index": null, "hse06_gap_between_levels_at_gamma_ev": 0.385, "failures": ["It gave no response to a field. As VASP had left it, its gap in r²SCAN is under 0.25 eV, which is too narrow for a finite field.", "It gave no elastic constants. The learned potential, which proposes the ions' moves, kept sliding into other minima."], "structure_from_the_learned_potential": {"cubic_cell_side_angstrom": 14.352, "positions_angstrom": {"Sb": [[2.155, 11.301, 5.954], [1.92, 0.54, 3.281], [10.591, 1.556, 11.922], [4.264, 0.402, 5.269], [3.043, 13.939, 0.795], [11.726, 13.215, 12.122], [11.989, 5.078, 14.327], [9.913, 1.5, 0.784], [10.105, 13.229, 4.214], [8.497, 14.17, 6.801], [9.64, 2.193, 3.615], [11.683, 12.045, 6.474], [10.219, 13.034, 8.821], [13.291, 0.578, 7.069], [6.323, 3.769, 6.639], [13.781, 3.505, 3.021], [13.491, 14.341, 1.832], [5.185, 6.099, 4.232], [9.929, 3.022, 9.412], [1.545, 0.831, 12.898], [8.054, 6.863, 4.216], [8.467, 11.445, 13.267], [5.8, 5.473, 8.945], [6.954, 3.325, 12.544], [11.616, 10.74, 2.886], [4.899, 3.223, 10.549], [2.358, 5.996, 1.627], [0.449, 12.552, 12.422], [5.232, 1.872, 0.083], [10.791, 7.638, 0.565], [9.74, 9.938, 6.239], [12.36, 10.242, 10.293], [5.824, 10.701, 14.148], [10.971, 8.282, 4.266], [4.961, 7.471, 13.544], [2.101, 8.052, 13.923], [11.078, 13.215, 0.564], [8.24, 8.516, 12.026], [5.789, 12.667, 1.945], [8.143, 6.596, 14.224], [1.301, 13.333, 9.514], [2.901, 10.871, 11.936], [0.611, 8.785, 3.317], [5.656, 2.963, 2.756], [6.942, 1.65, 8.575], [8.739, 6.11, 10.396], [4.925, 14.011, 8.015], [6.909, 9.374, 5.297], [7.836, 0.712, 11.686], [13.414, 8.543, 5.721], [12.045, 4.431, 6.356], [0.867, 11.882, 0.901], [1.656, 5.981, 9.99], [3.595, 5.356, 12.096], [7.458, 0.045, 0.206], [4.478, 8.824, 3.689]], "Se": [[7.31, 8.441, 1.723], [13.928, 5.908, 1.982], [2.819, 10.146, 0.963], [1.565, 14.154, 6.922], [2.312, 3.096, 2.921], [3.44, 6.362, 8.145], [8.913, 5.668, 6.483], [3.149, 0.471, 10.881], [4.89, 12.479, 12.467], [2.663, 8.648, 5.534], [8.052, 3.923, 2.381], [4.027, 12.063, 4.311], [6.603, 0.75, 4.153], [5.513, 8.315, 11.163], [13.41, 0.599, 9.729], [13.276, 9.414, 1.219], [13.588, 5.905, 12.422], [12.25, 4.279, 9.355], [9.188, 10.748, 9.545], [13.218, 2.336, 0.701], [5.164, 5.585, 1.668], [0.316, 11.379, 4.08], [13.839, 11.348, 8.342], [6.553, 12.219, 6.995], [3.154, 11.039, 9.325], [12.351, 0.505, 4.098], [2.24, 4.222, 13.963], [7.792, 11.609, 3.322], [9.836, 4.556, 12.713], [14.203, 2.917, 6.335], [6.38, 8.459, 7.732], [1.481, 3.464, 9.72], [12.264, 8.033, 8.832], [11.212, 4.352, 3.635], [3.833, 2.82, 6.686], [14.107, 6.077, 6.087], [10.608, 1.814, 7.142], [0.2, 9.321, 11.394], [11.065, 8.736, 12.559]], "Sn": [[13.775, 2.994, 11.332], [9.152, 10.321, 1.432], [6.425, 10.773, 9.37], [2.548, 4.721, 5.291], [9.06, 7.824, 8.067], [1.131, 9.176, 8.846], [11.539, 6.53, 10.862]]}}, "structure_relaxed_by_dft": {"cubic_cell_side_angstrom": 14.596, "positions_angstrom": {"Sb": [[2.324, 11.549, 6.059], [2.025, 0.629, 3.407], [10.715, 1.228, 12.236], [4.521, 0.332, 5.161], [3.162, 14.281, 0.89], [11.495, 13.02, 12.629], [11.984, 5.037, 14.343], [10.023, 1.73, 0.831], [10.377, 13.46, 4.296], [8.921, 14.392, 6.849], [9.769, 2.332, 3.719], [11.908, 12.203, 6.726], [10.418, 13.141, 9.03], [13.558, 0.563, 7.306], [6.423, 3.717, 6.72], [14.051, 3.614, 3.127], [13.673, 14.529, 1.906], [5.189, 6.222, 4.346], [10.097, 2.866, 9.717], [1.522, 0.855, 13.306], [8.092, 6.867, 4.296], [8.785, 12.123, 13.706], [5.968, 5.389, 9.076], [6.922, 3.274, 12.538], [11.829, 10.88, 2.857], [5.06, 2.957, 10.352], [2.211, 6.061, 1.579], [0.515, 12.735, 12.892], [5.267, 2.053, 0.002], [10.875, 7.636, 0.388], [9.873, 10.184, 6.314], [12.69, 10.307, 10.398], [6.012, 10.991, 14.177], [11.094, 8.525, 4.359], [4.809, 7.63, 13.73], [1.993, 8.24, 14.237], [11.055, 13.582, 0.875], [8.187, 8.605, 12.117], [6.005, 12.815, 1.881], [8.174, 6.753, 14.384], [1.217, 13.677, 9.828], [2.996, 11.164, 12.156], [0.625, 9.061, 3.387], [5.771, 3.129, 2.643], [7.064, 1.602, 8.628], [8.939, 6.288, 10.572], [5.139, 14.142, 7.914], [7.052, 9.477, 5.228], [7.906, 0.591, 11.986], [13.606, 8.61, 5.708], [12.245, 4.48, 6.432], [1.122, 12.139, 1.1], [2.046, 6.183, 10.379], [3.925, 5.241, 12.429], [7.538, 0.266, 0.274], [4.519, 8.95, 3.824]], "Se": [[7.467, 8.652, 1.565], [14.128, 5.925, 1.913], [3.02, 10.278, 0.938], [1.597, 14.543, 7.332], [2.312, 3.203, 3.105], [3.649, 6.334, 8.328], [8.971, 5.833, 6.522], [2.984, 0.621, 11.158], [4.936, 12.855, 12.682], [2.952, 8.975, 5.891], [8.193, 4.017, 2.378], [3.969, 12.36, 4.183], [6.82, 0.653, 4.047], [5.528, 8.389, 11.344], [13.559, 0.69, 9.941], [13.613, 9.544, 1.358], [13.704, 6.001, 12.606], [12.258, 4.34, 9.59], [9.233, 10.944, 9.763], [13.669, 2.291, 0.856], [5.245, 5.685, 1.807], [0.279, 11.525, 4.408], [14.069, 11.509, 8.509], [6.822, 12.406, 6.962], [3.114, 11.404, 9.571], [12.618, 0.488, 4.216], [2.137, 4.397, 14.122], [8.008, 11.808, 3.211], [9.923, 4.489, 12.773], [14.359, 2.918, 6.476], [6.533, 8.616, 7.679], [1.394, 3.804, 9.81], [12.559, 8.077, 8.984], [11.405, 4.447, 3.775], [3.965, 2.737, 6.738], [14.273, 6.114, 5.965], [10.806, 1.816, 7.4], [0.259, 9.461, 11.543], [11.24, 8.917, 12.765]], "Sn": [[14.008, 3.19, 11.448], [9.371, 10.459, 1.36], [6.543, 10.95, 9.278], [2.618, 4.712, 5.528], [9.194, 8.007, 8.129], [1.25, 9.406, 9.003], [11.701, 6.735, 11.053]]}}, "structure_as_vasp_had_left_it": {"cubic_cell_side_angstrom": 14.561, "positions_angstrom": {"Sb": [[2.249, 11.499, 6.038], [1.982, 0.601, 3.356], [10.787, 1.237, 12.246], [4.453, 0.374, 5.207], [3.096, 14.215, 0.828], [11.624, 12.992, 12.604], [12.168, 5.033, 14.423], [10.001, 1.716, 0.833], [10.331, 13.406, 4.268], [8.818, 14.401, 6.926], [9.796, 2.333, 3.742], [11.869, 12.286, 6.736], [10.363, 13.142, 9.068], [13.467, 0.585, 7.214], [6.381, 3.723, 6.775], [14.077, 3.526, 3.093], [13.664, 14.479, 1.875], [5.2, 6.223, 4.294], [10.092, 2.882, 9.71], [1.539, 0.932, 13.179], [8.103, 6.881, 4.27], [8.688, 11.888, 13.574], [5.909, 5.467, 9.086], [7.067, 3.313, 12.637], [11.776, 10.928, 2.859], [5.063, 3.095, 10.56], [2.319, 6.015, 1.58], [0.415, 12.808, 12.784], [5.321, 1.988, 14.559], [10.952, 7.604, 0.506], [9.843, 10.214, 6.304], [12.578, 10.188, 10.426], [5.93, 10.955, 14.257], [11.081, 8.536, 4.364], [4.873, 7.654, 13.7], [2.012, 8.192, 14.194], [11.044, 13.519, 0.848], [8.301, 8.646, 12.136], [5.932, 12.857, 1.956], [8.265, 6.7, 14.354], [1.175, 13.622, 9.742], [2.961, 11.113, 12.089], [0.621, 8.993, 3.338], [5.765, 3.059, 2.67], [7.014, 1.605, 8.686], [8.806, 6.369, 10.412], [5.077, 14.117, 7.961], [7.038, 9.496, 5.23], [7.952, 0.613, 11.948], [13.597, 8.664, 5.718], [12.234, 4.521, 6.36], [0.979, 12.085, 1.022], [1.861, 6.11, 10.248], [3.833, 5.344, 12.296], [7.568, 0.165, 0.263], [4.543, 8.966, 3.745]], "Se": [[7.479, 8.57, 1.593], [14.194, 5.906, 1.981], [2.926, 10.252, 0.966], [1.523, 14.438, 7.191], [2.304, 3.194, 3.102], [3.557, 6.328, 8.262], [8.939, 5.789, 6.508], [3.026, 0.541, 11.061], [4.926, 12.768, 12.637], [2.94, 8.93, 5.788], [8.177, 3.998, 2.427], [3.925, 12.367, 4.191], [6.789, 0.656, 4.101], [5.522, 8.57, 11.356], [13.514, 0.671, 9.869], [13.586, 9.53, 1.299], [13.769, 5.963, 12.549], [12.286, 4.309, 9.533], [9.192, 10.907, 9.724], [13.667, 2.255, 0.758], [5.288, 5.633, 1.764], [0.28, 11.505, 4.288], [13.947, 11.466, 8.547], [6.749, 12.383, 6.966], [3.083, 11.35, 9.517], [12.57, 0.47, 4.186], [2.241, 4.333, 14.086], [7.94, 11.776, 3.229], [10.153, 4.54, 12.765], [14.344, 2.949, 6.369], [6.485, 8.597, 7.664], [1.422, 3.659, 9.797], [12.452, 7.994, 8.991], [11.405, 4.471, 3.715], [3.913, 2.767, 6.792], [14.266, 6.169, 6.023], [10.726, 1.87, 7.359], [0.242, 9.401, 11.519], [11.214, 8.771, 12.767]], "Sn": [[13.976, 3.136, 11.446], [9.314, 10.445, 1.378], [6.479, 10.919, 9.284], [2.601, 4.768, 5.564], [9.159, 7.985, 8.045], [1.168, 9.382, 8.938], [11.588, 6.505, 11.066]]}}, "notes_on_the_results": {"why_null": "Values of refractive_index that aren't known to be sound are left out."}, "run_times": ["melt and quench on a learned NEP in LAMMPS, and an anneal on PET-MAD-S 1.6, 6 runs (98 to 102 atoms): 691 to 968 s each on 4 vCPUs (Intel Xeon).", "r²SCAN+rVV10 relaxation in our DFT code, 6 runs (98 to 102 atoms): 122 to 220 s each on 8 vCPUs (Intel Xeon).", "r²SCAN optical spectrum and HSE06 levels in our DFT code, 6 runs (98 to 102 atoms): 120 to 246 s each on 16 vCPUs (AMD EPYC)."]}